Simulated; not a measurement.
{"formula": "C10H8N14O10", "space_group": "P-1", "property": "effective masses", "method": {"name": "r²SCAN+rVV10 without spin–orbit coupling or phonons, as the bare bands' conductivity masses, averaged over each edge's carriers at 300 K", "program": "The DFT code and BoltzTraP2 26.3.1", "known_error": "We have no test on crystals of molecules or on bands as narrow as its electrons', whose masses depend strongly on the functional, and whose real carriers often hop as small polarons."}, "notes": ["A carrier's mass is the harmonic mean over directions.", "The distance to the next band is the least at one k-point, among the states within 0.1 eV of the edge.", "Values are capped at 50 mₑ. A heavier mass is only rough, and the interpolation's noise can make it far too light.", "Coordinates of k are in the reciprocal axes of the conventional cell.", "The remaining notes are on the crystal's structure and ground state.", "In a crystal of molecules, the gap in r²SCAN+rVV10 was typically 35 to 45% narrower than by G₀W₀ in our tests."], "structure": {"cell": {"a": 7.447, "b": 7.671, "c": 8.912, "alpha": 95.88, "beta": 105.88, "gamma": 117.12}, "sites": [["C", "2i", 0.0024, 0.4815, 0.0773], ["C", "2i", 0.0471, 0.098, 0.7992], ["C", "2i", 0.131, 0.5148, 0.3276], ["C", "2i", 0.2879, 0.5888, 0.4899], ["C", "2i", 0.3665, 0.1327, 0.8741], ["H", "2i", 0.1164, 0.9493, 0.2758], ["H", "2i", 0.152, 0.97, 0.6393], ["H", "2i", 0.4493, 0.2972, 0.1117], ["H", "2i", 0.507, 0.1239, 0.8754], ["O", "2i", 0.1885, 0.5913, 0.2055], ["O", "2i", 0.2298, 0.2728, 0.4781], ["O", "2i", 0.2835, 0.8792, 0.5036], ["O", "2i", 0.4208, 0.4933, 0.7121], ["O", "2i", 0.4844, 0.1314, 0.2925], ["N", "2i", 0.0711, 0.6264, 0.7241], ["N", "2i", 0.1441, 0.2051, 0.9505], ["N", "2i", 0.1558, 0.6496, 0.8875], ["N", "2i", 0.1807, 0.0516, 0.7494], ["N", "2i", 0.3164, 0.4488, 0.565], ["N", "2i", 0.3429, 0.2244, 0.9942], ["N", "2i", 0.3693, 0.7874, 0.5732]], "relaxed_in": "r²SCAN+rVV10", "starting_structure": "a measured one from the Crystallography Open Database"}, "values": {"electron_mass_mₑ": 13, "electron_masses_by_direction_mₑ": {"at 13° from b": 6.3, "at 15° from a": 18, "at 4° from the normal to the ab plane": "over 50"}, "electron_density_of_states_mass_mₑ": 13, "effective_density_of_conduction_states_at_300_K_per_cm3": 1.1e+21, "conduction_bottom_at": "near k = (0.3, −0.61, 0.11)", "distance_to_the_next_conduction_band_eV": 0.02, "hole_mass_mₑ": 2.3, "hole_masses_by_direction_mₑ": {"at 17° from the normal to the ab plane": 1.2, "at 13° from [1−10]": 3.3, "at 12° from [110]": 5.9}, "hole_density_of_states_mass_mₑ": 2.6, "effective_density_of_valence_states_at_300_K_per_cm3": 1e+20, "valence_top_at": "zone-boundary point k = (0, 0.5, 0)", "distance_to_the_next_valence_band_eV": 0.37}, "ground_state": {"method": "r²SCAN+rVV10", "program": "dft", "energy_above_hull_meV_per_atom": 553, "magnetic_order": "none"}, "notes_on_the_results": {"notes": ["Electrons, whose edge lies at a point near k = (0.3, −0.61, 0.11): 6.26 mₑ at 13° from b, 18.5 at 15° from a and 99 at 4° from the normal to the ab plane, with a harmonic mean of 13.4. Their density-of-states mass, with all bands and valleys, is 12.7 mₑ. At the edge's own wavevector, the next band lies 0.17 eV higher. Among the states within 0.1 eV of the edge, that vertical distance falls to about 0.02 eV."]}, "run_times": {"this_property": ["r²SCAN+rVV10 single point with band energies, 6 runs (42 atoms, 3×3×3 k-mesh): from 10 s (bands at 74 k-points) to 33 s (bands at 320 k-points) on 16 vCPUs (AMD EPYC), summing to 2.0 min.", "BoltzTraP2, band interpolation and Boltzmann transport (42 atoms, 5 bands, 533 irreducible k-points): 8 s on 4 vCPUs (AMD EPYC).", "Together these used 33 vCPU-minutes."]}}